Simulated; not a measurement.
{"formula": "SrCuF6", "space_group": "R-3m", "property": "surface energy and work function", "of": {"face": "(1 1 -2 0)", "termination": "2 F, with SrCuF2 at 1.25 Å beneath it as cut"}, "method": {"name": "r²SCAN on a slab", "program": "dft", "known_error": "In our r²SCAN tests on four faces of Fe and Ni, work functions were 0.25 to 1.0 eV too low, and Fe's mean surface energy matched measurement; other magnets' are untested."}, "notes": ["The slab was started in the crystal's magnetic order, and no other was tried at the face.", "The surface stress is rough: in our test on one face of a metal, it went from 0.8 to 1.9 N/m with the mesh and the thickness.", "The moments are sizes, for each element's outermost atoms, however deep those lie. Each is within a sphere whose radius is about 0.4 of its atom's shortest bond, so a change in that bond at the face changes the value by that alone.", "The cut breaks 14.6 Sr–F (2.69 Å) bonds per nm², for the two new faces together.", "The slab is bare and stoichiometric. A learned potential (PET-OMat) chose its cut and starting positions, from which r²SCAN relaxed it. A reconstruction may have been missed, and no other thickness was tried.", "The remaining notes are on the crystal's structure and ground state.", "Without a U, r²SCAN can turn an insulating oxide or halide with moments into a metal.", "r²SCAN can give a metal moments that are too large, or that the real one lacks, and can choose the wrong order."], "caution": "Some of these results are doubtful; see the notes after them.", "values": {"surface_energy_J_per_m2": 0.21, "work_function_eV": 9.01, "tensile_surface_stress_averaged_over_directions_N_per_m": 0.6, "outer_atoms_move_out_from_slab_middle_A": {"F": 0.08}, "moment_within_spheres_of_topmost_atoms_μB": {"Cu": 0.45}, "their_moment_within_spheres_in_the_crystal_μB": {"Cu": 0.66}}, "structure": {"cell": {"a": 7.161, "c": 6.619}, "sites": [["Sr", "3a", 0, 0, 0], ["Cu", "3b", 0, 0, 0.5], ["F", "18h", 0.1162, 0.8838, 0.6681]], "relaxed_in": "r²SCAN", "starting_structure": "a calculated one from the Alexandria database", "slab": {"atoms": 24, "thickness_A": 10.7, "surface_cell": {"a": 4.69, "b": 6.05, "gamma": 105.1}}}, "ground_state": {"method": "r²SCAN", "program": "dft", "energy_above_hull_meV_per_atom": 0, "magnetic_order": "ferromagnetic", "kind_of_order_is_decided_in_this_method": false}, "notes_on_the_results": {"notes": ["The work function lies outside the usual range, so it may be wrong.", "The atoms of so soft a crystal can stay where the learned potential left them, with forces under the limit, so the outer atoms' moves are unsure.", "The remaining notes are on the crystal's structure and ground state.", "The magnetic order is undecided, since the lowest states are too close to rank with confidence.", "The Cu ions lie on a symmetry axis and, by a rough count from the net moment, may have their d level partly filled. Uniform strains that split it led to no clearly lower state, but no run started from a Jahn–Teller distortion that alternates from ion to ion. So r²SCAN could have missed a gap that needs such a distortion, or an order of the orbitals or charges."]}, "run_times": {"this_property": ["The learned potential PET-OMat, first guess at the structure, which DFT may not use (8 atoms): 11 s on 4 vCPUs (Intel Xeon).", "The learned potential PET-OMat, screening and relaxations of candidate slabs, 3 runs (at most 96 atoms): from 98 s (1 face) to 6.0 min (13 faces) on 16 vCPUs (AMD EPYC), summing to 11 min.", "r²SCAN relaxation in a fixed cell, 4 runs (spin-polarised, cell with vacuum): from 80 s (24 atoms, 48 k-points, 5 steps) to 4.5 min (48 atoms, 36 k-points, 6 steps) on 16 vCPUs (Intel Xeon), summing to 12 min.", "r²SCAN single point, 8 runs (spin-polarised): from 27 s (8 atoms, 2,160 k-points) to 4.8 min (48 atoms, 72 k-points, cell with vacuum) on 16 vCPUs (Intel Xeon), summing to 16 min.", "Together these used 10 vCPU-hours.", "These runs were for 4 cuts of its faces together."]}}